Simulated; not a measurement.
{"formula": "Tl2Hg3Te4", "space_group": "C2/c", "property": "refractive index and optical absorption", "method": {"name": "r²SCAN+rVV10 by independent particles, moved to HSE06's gap, without excitons, local fields, phonons or spin–orbit coupling", "program": "dft", "known_error": "In our tests on 54 crystals with direct gaps over 1.2 eV, it missed the refractive index measured below the gap by 3% on average, while Abbe numbers were about a quarter too high, and absorption near the edge was often only half the measured."}, "notes": ["If p, d or f levels of Tl, Hg and Te form a band edge, spin–orbit coupling mixes them, which can shrink the spread between polarisations.", "The onsets share the error of HSE06's gap. In our tests on 56 compounds of Tl, Pb or Bi, HSE06 without spin–orbit coupling missed the measured gap by 0.5 eV on average, and was usually too wide.", "The remaining notes are on the crystal's structure and ground state.", "Without spin–orbit coupling, a narrow gap in r²SCAN+rVV10 of a compound of Sb, Te, Hg or Tl can be too wide as well as too narrow.", "With spin–orbit coupling a gap in r²SCAN+rVV10 is usually too narrow, so it needn't be nearer the real one than the gap without."], "caution": "Some of these results are doubtful; see the notes after them.", "values": {"refractive_index_at_long_wavelengths": 3.53, "electronic_permittivity": 12.4, "refractive_index_at_589_nm": 4.62, "refractive_index_at_589_nm_by_polarisation": {"at 27° from c": 3.89, "at 54° from a": 4.95, "along b": 4.97}, "birefringence_at_long_wavelengths": 0.354, "birefringence_at_589_nm": 1.08, "abbe_number": null, "onset_of_direct_absorption_at_1_per_μm_eV": 1.61, "onset_above_band_gap_eV": 0.31, "onset_of_direct_absorption_at_10_per_μm_eV": 1.98, "direct_absorption_at_589_nm_per_μm": 13, "efficiency_of_an_ideal_solar_cell_0.5_μm_thick_by_direct_absorption_percent": 26.8}, "structure": {"cell": {"a": 12.718, "b": 7.432, "c": 13.809, "beta": 117.38}, "sites": [["Tl", "8f", 0.1561, 0.0887, 0.0424], ["Hg", "4e", 0, 0.1399, 0.25], ["Hg", "8f", 0.0571, 0.3749, 0.6521], ["Te", "8f", 0.1064, 0.3658, 0.4368], ["Te", "8f", 0.1872, 0.0964, 0.7698]], "relaxed_in": "r²SCAN+rVV10", "starting_structure": "a measured one from the Crystallography Open Database"}, "measured": ["The measured optical gap is 0.9 eV, at an unstated temperature, taken here to be of the form with space group C2/c (Johnsen et al., Chemistry of Materials, 2011).", "A measured optical gap includes the effect of vibrations, which usually narrow it, by as much as 1 eV in the widest gaps. The exciton's binding lowers it too, and only some calculations include that. It can lie above a calculated one where the gap is indirect or forbidden, or where it is read from a Tauc plot, which depends on the kind of transition that is assumed."], "ground_state": {"method": "r²SCAN+rVV10", "program": "dft", "energy_above_hull_meV_per_atom": 0, "magnetic_order": "none"}, "notes_on_the_results": {"notes": ["Every transition is moved up by 0.34 eV, which makes the least direct gap 1.31 eV, as in HSE06. That is also its band gap.", "The transition across r²SCAN+rVV10's least direct gap, at Γ, is allowed: its Kane energy 2|p|²/m is 2.18 eV, as a mean over polarisations.", "Direct absorption that is under 1 per μm, but can still matter in a thick piece, begins at the least direct gap of 1.31 eV.", "Some polarisation reaches 1 per μm at 1.36 eV, and at 1.74 eV all of them do, a spread of 0.38 eV. The first polarisation lies at 22° from a and the last along b, 90° apart.", "Up to 8 eV, the mean ε₂, smoothed by 0.1 eV, has a peak of 23 at 3.1 eV.", "Light of 589 nm lies above the direct gap, so the index there is the real part of a complex one, which we haven't tested and which can change fast with the wavelength. The mean index rises by 0.5987 from 656 to 486 nm, for an Abbe number of 6.1, which doesn't count, since the crystal absorbs at or near those wavelengths.", "Sunlight (AM1.5G) offers 35.7 mA/cm² above the band gap of 1.31 eV, of which a film 500 nm thick on a mirror, with no reflection at its front, absorbs 28.9. With only the radiative loss of a perfect absorber with that gap, a film's efficiency would be 26.8%.", "Spin–orbit coupling, which is left out, narrows the least direct gap by 0.19 eV, and may move the onsets by as much.", "The remaining notes are on the crystal's structure and ground state.", "The ground state's band edges weren't searched for again with spin–orbit coupling, so its gap with that may be too wide."]}, "run_times": {"this_property": ["HSE06 single point with band energies (18 atoms, 30 k-points, bands at 8 k-points): 45 s on 32 vCPUs (AMD EPYC).", "r²SCAN+rVV10 single point with independent-particle optics, 2 runs (18 atoms, 64 k-points): 47 s (1 k-point for the optics, 30 empty bands) and 26 min (100 empty bands, k·p interpolation between the k-points) on 16 vCPUs.", "Together these used 7.5 vCPU-hours."]}}